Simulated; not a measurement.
{"formula": "CuInGa4Te8", "space_group": "P-42m", "property": "band gap under pressure", "method": {"name": "r²SCAN+rVV10, from cells of slightly less and more volume with the shape and atoms relaxed, at 0 K", "program": "dft", "known_error": "In our tests of r²SCAN on nine mostly stiff crystals without moments, the gap's dE/d ln V was on average 1.0 eV from the measured one and its dE/dP 7 meV per GPa, though a soft crystal's error per GPa can be many times that."}, "notes": ["The slopes leave out spin–orbit coupling, which can change them.", "The remaining notes are on the crystal's structure and ground state.", "r²SCAN+rVV10 puts Cu's and Ag's filled d levels too high, so such a compound's gap is typically 0.6 to 1.1 eV too narrow, and can close.", "With spin–orbit coupling a gap in r²SCAN+rVV10 is usually too narrow, so it needn't be nearer the real one than the gap without."], "caution": "Some of these results are doubtful; see the notes after them.", "structure": {"cell": {"a": 5.932, "c": 12.141}, "sites": [["Cu", "1a", 0, 0, 0], ["In", "1b", 0.5, 0.5, 0.5], ["Ga", "4m", 0, 0.5, 0.2377], ["Te", "4n", 0.2207, 0.2207, 0.3743], ["Te", "4n", 0.2622, 0.2622, 0.8902]], "relaxed_in": "r²SCAN+rVV10", "starting_structure": "a calculated one, made by putting other elements into a structure from the Materials Project or the Crystallography Open Database and relaxing it with the learned potential PET-OMat"}, "values": {"gap_slope_with_pressure_meV_per_GPa": 17.6, "gap_slope_with_log_volume_eV": -0.66, "least_direct_gap_slope_with_log_volume_eV": null, "hydrostatic_bulk_modulus_GPa": 37.5}, "ground_state": {"method": "r²SCAN+rVV10", "program": "dft", "energy_above_hull_meV_per_atom": 11, "band_gap_eV": 0.61, "band_gap_with_spin_orbit_eV": 0.41, "magnetic_order": "none"}, "notes_on_the_results": {"notes": ["With 2% less and more volume (steps of 0.02 in ln V), and the shape and atoms relaxed, the pressure changes by +0.79 and −0.71 GPa, which is a bulk modulus of 37.5 GPa. Each 1% of volume changes a by 0.29% and c by 0.41%.", "The r²SCAN+rVV10 gap changes by +10 meV when squeezed and by −17 meV when stretched, so dE/d ln V is −0.66 eV and dE/dP is 17.6 meV per GPa. The two sides differ, so that slope is rough.", "The least direct gap changes by −3 meV when squeezed and by −30 meV when stretched. Those make no single slope. The squeezed side alone gives a dE/d ln V of 0.17 eV and the stretched side −1.49, and neither counts as a result.", "A slope of under 1 eV in the volume is within the method's error, so even its sign is unsure."]}, "run_times": {"this_property": ["r²SCAN+rVV10 relaxation in a fixed cell, 5 runs (14 atoms, 100 k-points): from 13 s to 22 s (both of those: 3 steps) on 16 vCPUs, summing to 89 s.", "r²SCAN+rVV10 single point with band energies, 3 runs (14 atoms, 64 k-points, bands at 46 k-points): 15 to 18 s each on 16 vCPUs (AMD EPYC), summing to 49 s.", "Together these used 37 vCPU-minutes."]}}